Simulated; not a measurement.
{"material": "amorphous La₂Sr₂O₅ on GaN", "family": "amorphous insulators on GaN and silicon carbide", "design": {"channel": "GaN", "host": "Sr", "guest": "La", "share": 0.5, "nitrogen": 0}, "what": "one periodic stack of amorphous La₂Sr₂O₅ and GaN(0001), with two interfaces", "formula": "Ga120La22Sr22H18N120O64", "method": "Quenched from the melt with the learned potential PET-MAD, and partly relaxed in r²SCAN with the channel's inner planes held. The barriers use this stack's line-up, HSE06 edges for the channel, and dielectric-dependent PBE0 edges for the vibrating glass. The channel is two mirrored halves, whose backs are capped with hydrogen and face each other across a gap.", "check_against_measurements": {"summary": "Barriers for holes were compared with 18 photoemission values from three groups, mostly of simple oxides on GaN. A change of insulator within one group's values was 0.63 eV off, against 1.03 eV for predicting no change, but among the metal oxides alone it was hardly better than predicting no change. Barriers for electrons failed the same check (1.6 eV off, no better than no change), and oxynitrides, the interface's own dipole and the other properties are unchecked.", "properties": {"barrier for holes": {"bar": "missed, with an error in a change of 0.63 eV, where 0.5 was allowed and predicting no change gives 1.03", "least_change_taken_as_resolved": "0.65 eV"}}, "failed": {"barrier for electrons": "an error in a change of 1.63 eV, against a bar of 0.50 and 1.60 for predicting no change"}}, "known_limit": "Against 12 measured cases on GaN and SiC, ten of this method's conduction edges were within about 0.8 eV, as often high as low. MgO's was about 3 eV too low, and that of an oxide of Al and Ti 1.5 eV too high. So a change in the barrier for electrons between insulators was no better than predicting none.", "caveats": ["By our own rule, a cell is partly crystallised if its cations' strongest Bragg peak is over half a perfect crystal's. Glassy ones have 0.15 to 0.4 of it, and some lie between.", "The hybrid's gaps of these glasses can miss those of real films by about 2 eV either way. Silica's is 9.9 eV against a measured 8.9 (Afanas'ev and Stesmans, 2000), and MgO's barriers on GaN are 2.3 eV for holes and 0.1 for electrons, against a measured 1.2 and 2.8 (Supardan and colleagues, 2019)."], "against_photoemission": "This very pair wasn't compared. In the check's La₂O₃ on GaN, the barrier for holes is 0.97 eV below one group's measured value. This design may miss by another amount.", "quench_ps": 13.8, "partly_crystallised": false, "strongest_bragg_peak_of_the_cations": 0.374, "barriers_ev": {"electrons": 1.343, "holes": 0.046}, "r2scan_gap_at_one_k_point_ev": 1.681, "largest_force_left_ev_angstrom": 0.431, "structure_from_learned_potential": {"lattice_angstrom": [[9.567, 5.524, 0.0], [-9.567, 5.524, 0.0], [0.0, 0.0, 51.963]], "sites_fractional": [["Ga", 0.0003, 0.5028, 0.544], ["Ga", 0.1709, 0.8362, 0.5392], ["Ga", 0.9955, 0.9925, 0.542], ["Ga", 0.1682, 0.337, 0.5336], ["Ga", 0.3366, 0.6723, 0.5444], ["Ga", 0.3386, 0.1679, 0.5282], ["Ga", 0.4956, 0.4861, 0.5418], ["Ga", 0.6638, 0.8325, 0.542], ["Ga", 0.5029, 0.0174, 0.5422], ["Ga", 0.6697, 0.3289, 0.5294], ["Ga", 0.8204, 0.6586, 0.5411], ["Ga", 0.836, 0.1623, 0.5445], ["N", 0.1676, 0.6649, 0.5292], ["N", 0.3343, 0.9993, 0.525], ["N", 0.1669, 0.1663, 0.5279], ["N", 0.3365, 0.5036, 0.5285], ["N", 0.4992, 0.8421, 0.5302], ["N", 0.5052, 0.334, 0.5238], ["N", 0.6558, 0.6605, 0.5283], ["N", 0.8344, 0.9985, 0.5285], ["N", 0.676, 0.1648, 0.5268], ["N", 0.8359, 0.4999, 0.5272], ["N", 0.9953, 0.8268, 0.5286], ["N", 0.9984, 0.3337, 0.5295], ["Ga", 0.1674, 0.6654, 0.4912], ["Ga", 0.3336, 0.9954, 0.488], ["Ga", 0.1624, 0.1648, 0.4883], ["Ga", 0.3363, 0.5038, 0.4901], ["Ga", 0.4999, 0.8339, 0.4917], ["Ga", 0.5018, 0.337, 0.4866], ["Ga", 0.6658, 0.6669, 0.4908], ["Ga", 0.8326, 0.9993, 0.491], ["Ga", 0.6675, 0.1619, 0.4891], ["Ga", 0.8379, 0.5044, 0.4893], ["Ga", 0.9992, 0.8324, 0.4907], ["Ga", 0.9962, 0.3333, 0.4905], ["N", 0.0, 0.5, 0.4777], ["N", 0.1667, 0.8333, 0.4777], ["N", 0.0, 0.0, 0.4777], ["N", 0.1667, 0.3333, 0.4777], ["N", 0.3333, 0.6667, 0.4777], ["N", 0.3333, 0.1667, 0.4777], ["N", 0.5, 0.5, 0.4777], ["N", 0.6667, 0.8333, 0.4777], ["N", 0.5, 0.0, 0.4777], ["N", 0.6667, 0.3333, 0.4777], ["N", 0.8333, 0.6667, 0.4777], ["N", 0.8333, 0.1667, 0.4777], ["Ga", 0.0, 0.5, 0.44], ["Ga", 0.1667, 0.8333, 0.44], ["Ga", 0.0, 0.0, 0.44], ["Ga", 0.1667, 0.3333, 0.44], ["Ga", 0.3333, 0.6667, 0.44], ["Ga", 0.3333, 0.1667, 0.44], ["Ga", 0.5, 0.5, 0.44], ["Ga", 0.6667, 0.8333, 0.44], ["Ga", 0.5, 0.0, 0.44], ["Ga", 0.6667, 0.3333, 0.44], ["Ga", 0.8333, 0.6667, 0.44], ["Ga", 0.8333, 0.1667, 0.44], ["N", 0.1667, 0.6667, 0.4277], ["N", 0.3333, 1.0, 0.4277], ["N", 0.1667, 0.1667, 0.4277], ["N", 0.3333, 0.5, 0.4277], ["N", 0.5, 0.8333, 0.4277], ["N", 0.5, 0.3333, 0.4277], ["N", 0.6667, 0.6667, 0.4277], ["N", 0.8333, 1.0, 0.4277], ["N", 0.6667, 0.1667, 0.4277], ["N", 0.8333, 0.5, 0.4277], ["N", 0.0, 0.8333, 0.4277], ["N", 1.0, 0.3333, 0.4277], ["Ga", 0.1667, 0.6667, 0.39], ["Ga", 0.3333, 1.0, 0.39], ["Ga", 0.1667, 0.1667, 0.39], ["Ga", 0.3333, 0.5, 0.39], ["Ga", 0.5, 0.8333, 0.39], ["Ga", 0.5, 0.3333, 0.39], ["Ga", 0.6667, 0.6667, 0.39], ["Ga", 0.8333, 1.0, 0.39], ["Ga", 0.6667, 0.1667, 0.39], ["Ga", 0.8333, 0.5, 0.39], ["Ga", 0.0, 0.8333, 0.39], ["Ga", 1.0, 0.3333, 0.39], ["N", 0.0, 0.5, 0.3777], ["N", 0.1667, 0.8333, 0.3777], ["N", 0.0, 0.0, 0.3777], ["N", 0.1667, 0.3333, 0.3777], ["N", 0.3333, 0.6667, 0.3777], ["N", 0.3333, 0.1667, 0.3777], ["N", 0.5, 0.5, 0.3777], ["N", 0.6667, 0.8333, 0.3777], ["N", 0.5, 0.0, 0.3777], ["N", 0.6667, 0.3333, 0.3777], ["N", 0.8333, 0.6667, 0.3777], ["N", 0.8333, 0.1667, 0.3777], ["Ga", 0.0, 0.5, 0.34], ["Ga", 0.1667, 0.8333, 0.34], ["Ga", 0.0, 0.0, 0.34], ["Ga", 0.1667, 0.3333, 0.34], ["Ga", 0.3333, 0.6667, 0.34], ["Ga", 0.3333, 0.1667, 0.34], ["Ga", 0.5, 0.5, 0.34], ["Ga", 0.6667, 0.8333, 0.34], ["Ga", 0.5, 0.0, 0.34], ["Ga", 0.6667, 0.3333, 0.34], ["Ga", 0.8333, 0.6667, 0.34], ["Ga", 0.8333, 0.1667, 0.34], ["N", 0.1667, 0.6667, 0.3277], ["N", 0.3333, 1.0, 0.3277], ["N", 0.1667, 0.1667, 0.3277], ["N", 0.3333, 0.5, 0.3277], ["N", 0.5, 0.8333, 0.3277], ["N", 0.5, 0.3333, 0.3277], ["N", 0.6667, 0.6667, 0.3277], ["N", 0.8333, 1.0, 0.3277], ["N", 0.6667, 0.1667, 0.3277], ["N", 0.8333, 0.5, 0.3277], ["N", 0.0, 0.8333, 0.3277], ["N", 1.0, 0.3333, 0.3277], ["H", 0.3333, 1.0, 0.3081], ["H", 0.1667, 0.1667, 0.3081], ["H", 0.3333, 0.5, 0.3081], ["H", 0.5, 0.8333, 0.3081], ["H", 0.6667, 0.6667, 0.3081], ["H", 0.6667, 0.1667, 0.3081], ["H", 0.8333, 0.5, 0.3081], ["H", 0.0, 0.8333, 0.3081], ["H", 1.0, 0.3333, 0.3081], ["Ga", 0.0018, 0.4993, 0.9971], ["Ga", 0.172, 0.8356, 0.9961], ["Ga", 0.0109, 0.0038, 0.9986], ["Ga", 0.1679, 0.3318, 0.0096], ["Ga", 0.3287, 0.6573, 0.9965], ["Ga", 0.3413, 0.1757, 0.9955], ["Ga", 0.4993, 0.4978, 0.0073], ["Ga", 0.663, 0.8336, 0.0086], ["Ga", 0.5018, 0.0058, 0.9997], ["Ga", 0.6743, 0.3443, 0.9982], ["Ga", 0.8323, 0.6771, 0.9994], ["Ga", 0.8386, 0.1644, 0.0012], ["N", 0.1687, 0.6664, 0.0105], ["N", 0.334, 0.0062, 0.0106], ["N", 0.1739, 0.1678, 0.0127], ["N", 0.3348, 0.5003, 0.0141], ["N", 0.4938, 0.8309, 0.012], ["N", 0.5046, 0.3342, 0.0124], ["N", 0.6631, 0.666, 0.0143], ["N", 0.8372, 0.9955, 0.0131], ["N", 0.6737, 0.1741, 0.0116], ["N", 0.8388, 0.5098, 0.0111], ["N", 0.0058, 0.8364, 0.0115], ["N", 0.0017, 0.3347, 0.0133], ["Ga", 0.1661, 0.6672, 0.0484], ["Ga", 0.3319, 0.0001, 0.0486], ["Ga", 0.168, 0.1634, 0.0507], ["Ga", 0.3343, 0.5029, 0.0521], ["Ga", 0.4958, 0.8331, 0.0504], ["Ga", 0.5002, 0.3299, 0.0504], ["Ga", 0.6685, 0.6662, 0.0522], ["Ga", 0.8366, 0.0017, 0.0511], ["Ga", 0.6669, 0.1679, 0.0495], ["Ga", 0.8344, 0.5012, 0.049], ["Ga", 0.002, 0.8335, 0.0491], ["Ga", 0.9977, 0.3346, 0.0511], ["N", 0.0, 0.5, 0.0623], ["N", 0.1667, 0.8333, 0.0623], ["N", 0.0, 0.0, 0.0623], ["N", 0.1667, 0.3333, 0.0623], ["N", 0.3333, 0.6667, 0.0623], ["N", 0.3333, 0.1667, 0.0623], ["N", 0.5, 0.5, 0.0623], ["N", 0.6667, 0.8333, 0.0623], ["N", 0.5, 0.0, 0.0623], ["N", 0.6667, 0.3333, 0.0623], ["N", 0.8333, 0.6667, 0.0623], ["N", 0.8333, 0.1667, 0.0623], ["Ga", 0.0, 0.5, 0.1], ["Ga", 0.1667, 0.8333, 0.1], ["Ga", 0.0, 0.0, 0.1], ["Ga", 0.1667, 0.3333, 0.1], ["Ga", 0.3333, 0.6667, 0.1], ["Ga", 0.3333, 0.1667, 0.1], ["Ga", 0.5, 0.5, 0.1], ["Ga", 0.6667, 0.8333, 0.1], ["Ga", 0.5, 0.0, 0.1], ["Ga", 0.6667, 0.3333, 0.1], ["Ga", 0.8333, 0.6667, 0.1], ["Ga", 0.8333, 0.1667, 0.1], ["N", 0.1667, 0.6667, 0.1123], ["N", 0.3333, 1.0, 0.1123], ["N", 0.1667, 0.1667, 0.1123], ["N", 0.3333, 0.5, 0.1123], ["N", 0.5, 0.8333, 0.1123], ["N", 0.5, 0.3333, 0.1123], ["N", 0.6667, 0.6667, 0.1123], ["N", 0.8333, 1.0, 0.1123], ["N", 0.6667, 0.1667, 0.1123], ["N", 0.8333, 0.5, 0.1123], ["N", 0.0, 0.8333, 0.1123], ["N", 1.0, 0.3333, 0.1123], ["Ga", 0.1667, 0.6667, 0.1499], ["Ga", 0.3333, 1.0, 0.1499], ["Ga", 0.1667, 0.1667, 0.1499], ["Ga", 0.3333, 0.5, 0.1499], ["Ga", 0.5, 0.8333, 0.1499], ["Ga", 0.5, 0.3333, 0.1499], ["Ga", 0.6667, 0.6667, 0.1499], ["Ga", 0.8333, 1.0, 0.1499], ["Ga", 0.6667, 0.1667, 0.1499], ["Ga", 0.8333, 0.5, 0.1499], ["Ga", 0.0, 0.8333, 0.1499], ["Ga", 1.0, 0.3333, 0.1499], ["N", 0.0, 0.5, 0.1623], ["N", 0.1667, 0.8333, 0.1623], ["N", 0.0, 0.0, 0.1623], ["N", 0.1667, 0.3333, 0.1623], ["N", 0.3333, 0.6667, 0.1623], ["N", 0.3333, 0.1667, 0.1623], ["N", 0.5, 0.5, 0.1623], ["N", 0.6667, 0.8333, 0.1623], ["N", 0.5, 0.0, 0.1623], ["N", 0.6667, 0.3333, 0.1623], ["N", 0.8333, 0.6667, 0.1623], ["N", 0.8333, 0.1667, 0.1623], ["Ga", 0.0, 0.5, 0.1999], ["Ga", 0.1667, 0.8333, 0.1999], ["Ga", 0.0, 0.0, 0.1999], ["Ga", 0.1667, 0.3333, 0.1999], ["Ga", 0.3333, 0.6667, 0.1999], ["Ga", 0.3333, 0.1667, 0.1999], ["Ga", 0.5, 0.5, 0.1999], ["Ga", 0.6667, 0.8333, 0.1999], ["Ga", 0.5, 0.0, 0.1999], ["Ga", 0.6667, 0.3333, 0.1999], ["Ga", 0.8333, 0.6667, 0.1999], ["Ga", 0.8333, 0.1667, 0.1999], ["N", 0.1667, 0.6667, 0.2122], ["N", 0.3333, 1.0, 0.2122], ["N", 0.1667, 0.1667, 0.2122], ["N", 0.3333, 0.5, 0.2122], ["N", 0.5, 0.8333, 0.2122], ["N", 0.5, 0.3333, 0.2122], ["N", 0.6667, 0.6667, 0.2122], ["N", 0.8333, 1.0, 0.2122], ["N", 0.6667, 0.1667, 0.2122], ["N", 0.8333, 0.5, 0.2122], ["N", 0.0, 0.8333, 0.2122], ["N", 1.0, 0.3333, 0.2122], ["H", 0.3333, 1.0, 0.2319], ["H", 0.1667, 0.1667, 0.2319], ["H", 0.3333, 0.5, 0.2319], ["H", 0.5, 0.8333, 0.2319], ["H", 0.6667, 0.6667, 0.2319], ["H", 0.6667, 0.1667, 0.2319], ["H", 0.8333, 0.5, 0.2319], ["H", 0.0, 0.8333, 0.2319], ["H", 1.0, 0.3333, 0.2319], ["Sr", 0.167, 0.5231, 0.6096], ["Sr", 0.1984, 0.0327, 0.934], ["O", 0.2147, 0.2685, 0.9075], ["Sr", 0.6971, 0.3723, 0.5897], ["O", 0.9648, 0.8492, 0.7681], ["O", 0.5757, 0.1809, 0.702], ["O", 0.9773, 0.164, 0.748], ["O", 0.6736, 0.3665, 0.9632], ["O", 0.0386, 0.5984, 0.8727], ["O", 0.092, 0.7674, 0.8179], ["Sr", 0.3436, 0.1637, 0.8413], ["La", 0.8343, 0.973, 0.6043], ["O", 0.2993, 0.1157, 0.7961], ["O", 0.6488, 0.4568, 0.6267], ["Sr", 0.2836, 0.3763, 0.6991], ["O", 0.1637, 0.7357, 0.6258], ["La", 0.9131, 0.8046, 0.7174], ["La", 0.0069, 0.7432, 0.5962], ["O", 0.4551, 0.3965, 0.5728], ["O", 0.1141, 0.0062, 0.8578], ["O", 0.6733, 0.8281, 0.577], ["O", 0.3446, 0.6664, 0.5795], ["La", 0.9818, 0.8962, 0.8234], ["O", 0.836, 0.1518, 0.5792], ["Sr", 0.5291, 0.6066, 0.6013], ["Sr", 0.3856, 0.9011, 0.6028], ["O", 0.0753, 0.3137, 0.8576], ["O", 0.3833, 0.4029, 0.8446], ["O", 0.7911, 0.6915, 0.8449], ["La", 0.3199, 0.4727, 0.879], ["O", 0.7605, 0.0009, 0.8571], ["O", 0.6476, 0.9598, 0.922], ["La", 0.6551, 0.0969, 0.7343], ["O", 0.7547, 0.3488, 0.7479], ["O", 0.064, 0.6361, 0.7508], ["Sr", 0.2822, 0.1361, 0.5847], ["O", 0.2768, 0.1762, 0.6778], ["O", 0.6927, 0.4493, 0.8009], ["La", 0.8443, 0.579, 0.7688], ["O", 0.5297, 0.5574, 0.9015], ["La", 0.7546, 0.7078, 0.8874], ["O", 0.6468, 0.8835, 0.7335], ["Sr", 0.2032, 0.8653, 0.7757], ["O", 0.9856, 0.4609, 0.9628], ["Sr", 0.5581, 0.8731, 0.8246], ["Sr", 0.8914, 0.5314, 0.8326], ["La", 0.7105, 0.1837, 0.9443], ["O", 0.4374, 0.026, 0.7504], ["O", 0.3533, 0.9053, 0.8977], ["Sr", 0.2132, 0.4789, 0.8206], ["O", 0.7636, 0.288, 0.8558], ["O", 0.8636, 0.1426, 0.9673], ["La", 0.8113, 0.9197, 0.946], ["O", 0.8763, 0.5979, 0.6953], ["O", 0.0338, 0.0329, 0.964], ["La", 0.8683, 0.1972, 0.8263], ["O", 0.3172, 0.4353, 0.6287], ["O", 0.8, 0.7135, 0.9663], ["O", 0.5038, 0.1047, 0.5725], ["O", 0.208, 0.8801, 0.5732], ["La", 0.4258, 0.3239, 0.6445], ["La", 0.589, 0.0496, 0.8818], ["La", 0.5465, 0.3887, 0.9291], ["O", 0.4506, 0.0051, 0.844], ["Sr", 0.0972, 0.3251, 0.9467], ["O", 0.6224, 0.7707, 0.6391], ["O", 0.7065, 0.608, 0.7392], ["O", 0.3384, 0.6136, 0.7067], ["Sr", 0.7829, 0.661, 0.6529], ["O", 0.3572, 0.2259, 0.9617], ["La", 0.233, 0.8025, 0.8601], ["O", 0.5185, 0.0116, 0.9654], ["La", 0.8748, 0.4011, 0.8911], ["O", 0.7909, 0.8194, 0.6869], ["La", 0.3418, 0.0919, 0.7136], ["O", 0.1457, 0.8774, 0.7023], ["O", 0.9192, 0.2439, 0.9134], ["La", 0.6634, 0.4282, 0.7099], ["O", 0.9806, 0.4145, 0.8057], ["Sr", 0.3891, 0.8189, 0.9383], ["O", 0.3288, 0.6079, 0.9636], ["O", 0.9489, 0.8594, 0.6269], ["La", 0.1896, 0.2101, 0.7707], ["La", 0.0057, 0.1231, 0.8837], ["O", 0.6076, 0.2402, 0.9088], ["O", 0.3476, 0.281, 0.7344], ["La", 0.8066, 0.954, 0.7702], ["Sr", 0.1307, 0.6556, 0.7068], ["O", 0.0184, 0.9996, 0.5768], ["O", 0.7822, 0.5461, 0.9096], ["O", 0.2616, 0.4411, 0.7768], ["O", 0.357, 0.6772, 0.8491], ["Sr", 0.1598, 0.9446, 0.6534], ["O", 0.3409, 0.0956, 0.6244], ["O", 0.1731, 0.8322, 0.9607], ["O", 0.9282, 0.9052, 0.9116], ["O", 0.9829, 0.5077, 0.5789], ["Sr", 0.5603, 0.2025, 0.7868], ["Sr", 0.5812, 0.5607, 0.8188], ["Sr", 0.4864, 0.6359, 0.7506], ["O", 0.534, 0.5029, 0.6826], ["O", 0.9843, 0.089, 0.804], ["O", 0.6988, 0.0771, 0.7912], ["Sr", 0.9451, 0.6392, 0.945], ["La", 0.5594, 0.7369, 0.681], ["O", 0.6161, 0.7501, 0.7914], ["Sr", 0.0146, 0.3958, 0.7617], ["O", 0.7871, 0.6167, 0.5751]]}, "structure_after_r2scan": {"lattice_angstrom": [[9.567, 5.524, 0.0], [-9.567, 5.524, 0.0], [0.0, 0.0, 51.963]], "sites_fractional": [["Ga", 0.9994, 0.5015, 0.5437], ["Ga", 0.1692, 0.8362, 0.539], ["Ga", 0.9964, 0.9922, 0.5427], ["Ga", 0.1705, 0.3325, 0.5345], ["Ga", 0.3326, 0.6697, 0.544], ["Ga", 0.3628, 0.1667, 0.5394], ["Ga", 0.4944, 0.4857, 0.5402], ["Ga", 0.6629, 0.8299, 0.5419], ["Ga", 0.4987, 0.0145, 0.5396], ["Ga", 0.671, 0.3284, 0.5303], ["Ga", 0.8189, 0.6569, 0.5404], ["Ga", 0.8316, 0.1577, 0.5447], ["N", 0.1656, 0.6641, 0.5289], ["N", 0.3301, 0.9945, 0.5242], ["N", 0.1772, 0.1641, 0.5307], ["N", 0.3347, 0.5032, 0.528], ["N", 0.4983, 0.84, 0.53], ["N", 0.5074, 0.3335, 0.5239], ["N", 0.6555, 0.6601, 0.5276], ["N", 0.834, 0.9965, 0.5287], ["N", 0.6753, 0.1632, 0.5264], ["N", 0.8367, 0.4991, 0.5269], ["N", 0.9928, 0.8256, 0.5285], ["N", 0.999, 0.3297, 0.53], ["Ga", 0.1672, 0.6662, 0.4913], ["Ga", 0.3327, 0.9988, 0.4884], ["Ga", 0.1676, 0.1636, 0.4907], ["Ga", 0.3353, 0.5031, 0.4901], ["Ga", 0.4994, 0.8339, 0.4916], ["Ga", 0.4988, 0.3337, 0.4877], ["Ga", 0.6654, 0.6665, 0.4906], ["Ga", 0.8331, 0.9993, 0.4914], ["Ga", 0.6678, 0.1627, 0.489], ["Ga", 0.837, 0.5034, 0.4894], ["Ga", 0.999, 0.8325, 0.4909], ["Ga", 0.9971, 0.3328, 0.491], ["N", 0.0, 0.5, 0.4777], ["N", 0.1667, 0.8333, 0.4777], ["N", 0.0, 0.0, 0.4777], ["N", 0.1667, 0.3333, 0.4777], ["N", 0.3333, 0.6667, 0.4777], ["N", 0.3333, 0.1667, 0.4777], ["N", 0.5, 0.5, 0.4777], ["N", 0.6667, 0.8333, 0.4777], ["N", 0.5, 0.0, 0.4777], ["N", 0.6667, 0.3333, 0.4777], ["N", 0.8333, 0.6667, 0.4777], ["N", 0.8333, 0.1667, 0.4777], ["Ga", 0.0, 0.5, 0.44], ["Ga", 0.1667, 0.8333, 0.44], ["Ga", 0.0, 0.0, 0.44], ["Ga", 0.1667, 0.3333, 0.44], ["Ga", 0.3333, 0.6667, 0.44], ["Ga", 0.3333, 0.1667, 0.44], ["Ga", 0.5, 0.5, 0.44], ["Ga", 0.6667, 0.8333, 0.44], ["Ga", 0.5, 0.0, 0.44], ["Ga", 0.6667, 0.3333, 0.44], ["Ga", 0.8333, 0.6667, 0.44], ["Ga", 0.8333, 0.1667, 0.44], ["N", 0.1667, 0.6667, 0.4277], ["N", 0.3333, 1.0, 0.4277], ["N", 0.1667, 0.1667, 0.4277], ["N", 0.3333, 0.5, 0.4277], ["N", 0.5, 0.8333, 0.4277], ["N", 0.5, 0.3333, 0.4277], ["N", 0.6667, 0.6667, 0.4277], ["N", 0.8333, 1.0, 0.4277], ["N", 0.6667, 0.1667, 0.4277], ["N", 0.8333, 0.5, 0.4277], ["N", 0.0, 0.8333, 0.4277], ["N", 1.0, 0.3333, 0.4277], ["Ga", 0.1667, 0.6667, 0.39], ["Ga", 0.3333, 1.0, 0.39], ["Ga", 0.1667, 0.1667, 0.39], ["Ga", 0.3333, 0.5, 0.39], ["Ga", 0.5, 0.8333, 0.39], ["Ga", 0.5, 0.3333, 0.39], ["Ga", 0.6667, 0.6667, 0.39], ["Ga", 0.8333, 1.0, 0.39], ["Ga", 0.6667, 0.1667, 0.39], ["Ga", 0.8333, 0.5, 0.39], ["Ga", 0.0, 0.8333, 0.39], ["Ga", 1.0, 0.3333, 0.39], ["N", 0.0, 0.5, 0.3777], ["N", 0.1667, 0.8333, 0.3777], ["N", 0.0, 0.0, 0.3777], ["N", 0.1667, 0.3333, 0.3777], ["N", 0.3333, 0.6667, 0.3777], ["N", 0.3333, 0.1667, 0.3777], ["N", 0.5, 0.5, 0.3777], ["N", 0.6667, 0.8333, 0.3777], ["N", 0.5, 0.0, 0.3777], ["N", 0.6667, 0.3333, 0.3777], ["N", 0.8333, 0.6667, 0.3777], ["N", 0.8333, 0.1667, 0.3777], ["Ga", 0.0, 0.5, 0.34], ["Ga", 0.1667, 0.8333, 0.34], ["Ga", 0.0, 0.0, 0.34], ["Ga", 0.1667, 0.3333, 0.34], ["Ga", 0.3333, 0.6667, 0.34], ["Ga", 0.3333, 0.1667, 0.34], ["Ga", 0.5, 0.5, 0.34], ["Ga", 0.6667, 0.8333, 0.34], ["Ga", 0.5, 0.0, 0.34], ["Ga", 0.6667, 0.3333, 0.34], ["Ga", 0.8333, 0.6667, 0.34], ["Ga", 0.8333, 0.1667, 0.34], ["N", 0.1667, 0.6667, 0.3277], ["N", 0.3333, 1.0, 0.3277], ["N", 0.1667, 0.1667, 0.3277], ["N", 0.3333, 0.5, 0.3277], ["N", 0.5, 0.8333, 0.3277], ["N", 0.5, 0.3333, 0.3277], ["N", 0.6667, 0.6667, 0.3277], ["N", 0.8333, 1.0, 0.3277], ["N", 0.6667, 0.1667, 0.3277], ["N", 0.8333, 0.5, 0.3277], ["N", 0.0, 0.8333, 0.3277], ["N", 1.0, 0.3333, 0.3277], ["H", 0.3333, 1.0, 0.3081], ["H", 0.1667, 0.1667, 0.3081], ["H", 0.3333, 0.5, 0.3081], ["H", 0.5, 0.8333, 0.3081], ["H", 0.6667, 0.6667, 0.3081], ["H", 0.6667, 0.1667, 0.3081], ["H", 0.8333, 0.5, 0.3081], ["H", 0.0, 0.8333, 0.3081], ["H", 1.0, 0.3333, 0.3081], ["Ga", 0.0088, 0.4971, 0.9978], ["Ga", 0.1688, 0.8334, 0.9964], ["Ga", 0.0055, 0.001, 0.9972], ["Ga", 0.1656, 0.3304, 0.0086], ["Ga", 0.3404, 0.6656, 0.998], ["Ga", 0.339, 0.1746, 0.9951], ["Ga", 0.4964, 0.5019, 0.0038], ["Ga", 0.6619, 0.8327, 0.0071], ["Ga", 0.4977, 0.0052, 0.9997], ["Ga", 0.674, 0.3438, 0.9976], ["Ga", 0.8301, 0.6764, 0.9991], ["Ga", 0.8324, 0.1599, 0.0007], ["N", 0.1736, 0.6674, 0.0108], ["N", 0.3301, 0.0053, 0.011], ["N", 0.1703, 0.1656, 0.0121], ["N", 0.3312, 0.4983, 0.0142], ["N", 0.4982, 0.8378, 0.0133], ["N", 0.5038, 0.3379, 0.0114], ["N", 0.6611, 0.6652, 0.0141], ["N", 0.836, 0.9944, 0.0131], ["N", 0.6701, 0.1731, 0.0117], ["N", 0.8421, 0.5098, 0.0106], ["N", 0.0032, 0.8359, 0.0114], ["N", 0.9974, 0.3286, 0.0135], ["Ga", 0.1673, 0.6677, 0.0485], ["Ga", 0.3315, 0.0002, 0.0485], ["Ga", 0.1676, 0.1631, 0.05], ["Ga", 0.3343, 0.5021, 0.0516], ["Ga", 0.4976, 0.8343, 0.0506], ["Ga", 0.5002, 0.3315, 0.0493], ["Ga", 0.6675, 0.6657, 0.0515], ["Ga", 0.8361, 0.0009, 0.0506], ["Ga", 0.6664, 0.1677, 0.0492], ["Ga", 0.8348, 0.5014, 0.0485], ["Ga", 0.0015, 0.8338, 0.0487], ["Ga", 0.9974, 0.3336, 0.0509], ["N", 0.0, 0.5, 0.0623], ["N", 0.1667, 0.8333, 0.0623], ["N", 0.0, 0.0, 0.0623], ["N", 0.1667, 0.3333, 0.0623], ["N", 0.3333, 0.6667, 0.0623], ["N", 0.3333, 0.1667, 0.0623], ["N", 0.5, 0.5, 0.0623], ["N", 0.6667, 0.8333, 0.0623], ["N", 0.5, 0.0, 0.0623], ["N", 0.6667, 0.3333, 0.0623], ["N", 0.8333, 0.6667, 0.0623], ["N", 0.8333, 0.1667, 0.0623], ["Ga", 0.0, 0.5, 0.1], ["Ga", 0.1667, 0.8333, 0.1], ["Ga", 0.0, 0.0, 0.1], ["Ga", 0.1667, 0.3333, 0.1], ["Ga", 0.3333, 0.6667, 0.1], ["Ga", 0.3333, 0.1667, 0.1], ["Ga", 0.5, 0.5, 0.1], ["Ga", 0.6667, 0.8333, 0.1], ["Ga", 0.5, 0.0, 0.1], ["Ga", 0.6667, 0.3333, 0.1], ["Ga", 0.8333, 0.6667, 0.1], ["Ga", 0.8333, 0.1667, 0.1], ["N", 0.1667, 0.6667, 0.1123], ["N", 0.3333, 1.0, 0.1123], ["N", 0.1667, 0.1667, 0.1123], ["N", 0.3333, 0.5, 0.1123], ["N", 0.5, 0.8333, 0.1123], ["N", 0.5, 0.3333, 0.1123], ["N", 0.6667, 0.6667, 0.1123], ["N", 0.8333, 1.0, 0.1123], ["N", 0.6667, 0.1667, 0.1123], ["N", 0.8333, 0.5, 0.1123], ["N", 0.0, 0.8333, 0.1123], ["N", 1.0, 0.3333, 0.1123], ["Ga", 0.1667, 0.6667, 0.1499], ["Ga", 0.3333, 1.0, 0.1499], ["Ga", 0.1667, 0.1667, 0.1499], ["Ga", 0.3333, 0.5, 0.1499], ["Ga", 0.5, 0.8333, 0.1499], ["Ga", 0.5, 0.3333, 0.1499], ["Ga", 0.6667, 0.6667, 0.1499], ["Ga", 0.8333, 1.0, 0.1499], ["Ga", 0.6667, 0.1667, 0.1499], ["Ga", 0.8333, 0.5, 0.1499], ["Ga", 0.0, 0.8333, 0.1499], ["Ga", 1.0, 0.3333, 0.1499], ["N", 0.0, 0.5, 0.1623], ["N", 0.1667, 0.8333, 0.1623], ["N", 0.0, 0.0, 0.1623], ["N", 0.1667, 0.3333, 0.1623], ["N", 0.3333, 0.6667, 0.1623], ["N", 0.3333, 0.1667, 0.1623], ["N", 0.5, 0.5, 0.1623], ["N", 0.6667, 0.8333, 0.1623], ["N", 0.5, 0.0, 0.1623], ["N", 0.6667, 0.3333, 0.1623], ["N", 0.8333, 0.6667, 0.1623], ["N", 0.8333, 0.1667, 0.1623], ["Ga", 0.0, 0.5, 0.1999], ["Ga", 0.1667, 0.8333, 0.1999], ["Ga", 0.0, 0.0, 0.1999], ["Ga", 0.1667, 0.3333, 0.1999], ["Ga", 0.3333, 0.6667, 0.1999], ["Ga", 0.3333, 0.1667, 0.1999], ["Ga", 0.5, 0.5, 0.1999], ["Ga", 0.6667, 0.8333, 0.1999], ["Ga", 0.5, 0.0, 0.1999], ["Ga", 0.6667, 0.3333, 0.1999], ["Ga", 0.8333, 0.6667, 0.1999], ["Ga", 0.8333, 0.1667, 0.1999], ["N", 0.1667, 0.6667, 0.2122], ["N", 0.3333, 1.0, 0.2122], ["N", 0.1667, 0.1667, 0.2122], ["N", 0.3333, 0.5, 0.2122], ["N", 0.5, 0.8333, 0.2122], ["N", 0.5, 0.3333, 0.2122], ["N", 0.6667, 0.6667, 0.2122], ["N", 0.8333, 1.0, 0.2122], ["N", 0.6667, 0.1667, 0.2122], ["N", 0.8333, 0.5, 0.2122], ["N", 0.0, 0.8333, 0.2122], ["N", 1.0, 0.3333, 0.2122], ["H", 0.3333, 1.0, 0.2319], ["H", 0.1667, 0.1667, 0.2319], ["H", 0.3333, 0.5, 0.2319], ["H", 0.5, 0.8333, 0.2319], ["H", 0.6667, 0.6667, 0.2319], ["H", 0.6667, 0.1667, 0.2319], ["H", 0.8333, 0.5, 0.2319], ["H", 0.0, 0.8333, 0.2319], ["H", 1.0, 0.3333, 0.2319], ["Sr", 0.1483, 0.5212, 0.6084], ["Sr", 0.1898, 0.0122, 0.9334], ["O", 0.1995, 0.2713, 0.9048], ["Sr", 0.6657, 0.3756, 0.5894], ["O", 0.9327, 0.8404, 0.768], ["O", 0.5409, 0.1656, 0.7012], ["O", 0.9431, 0.1515, 0.7468], ["O", 0.6843, 0.3655, 0.9628], ["O", 0.9716, 0.6111, 0.8718], ["O", 0.0726, 0.7549, 0.8167], ["Sr", 0.3216, 0.1559, 0.8403], ["La", 0.7991, 0.9508, 0.6059], ["O", 0.2529, 0.0935, 0.7961], ["O", 0.6132, 0.4545, 0.6257], ["Sr", 0.2499, 0.3635, 0.7013], ["O", 0.1515, 0.7377, 0.625], ["La", 0.8837, 0.7909, 0.7168], ["La", 0.9947, 0.7489, 0.5956], ["O", 0.4421, 0.3899, 0.5709], ["O", 0.092, 0.9976, 0.8568], ["O", 0.654, 0.8096, 0.5765], ["O", 0.3291, 0.6597, 0.5789], ["La", 0.9683, 0.8929, 0.8202], ["O", 0.8021, 0.1349, 0.579], ["Sr", 0.4993, 0.5927, 0.6011], ["Sr", 0.3656, 0.9118, 0.6036], ["O", 0.0171, 0.3128, 0.8586], ["O", 0.344, 0.3891, 0.8433], ["O", 0.7752, 0.6931, 0.8407], ["La", 0.3266, 0.4797, 0.8792], ["O", 0.7045, 0.9934, 0.8536], ["O", 0.6184, 0.9397, 0.9224], ["La", 0.619, 0.0793, 0.7339], ["O", 0.7144, 0.3367, 0.7469], ["O", 0.025, 0.6237, 0.7492], ["Sr", 0.2396, 0.1679, 0.5909], ["O", 0.2432, 0.169, 0.6781], ["O", 0.6471, 0.4373, 0.7996], ["La", 0.8042, 0.5657, 0.7678], ["O", 0.5449, 0.547, 0.8965], ["La", 0.7924, 0.6858, 0.8845], ["O", 0.6094, 0.8642, 0.7309], ["Sr", 0.1706, 0.8475, 0.7741], ["O", 0.0224, 0.4637, 0.964], ["Sr", 0.5126, 0.8623, 0.8214], ["Sr", 0.8563, 0.5211, 0.8292], ["La", 0.6871, 0.1623, 0.9425], ["O", 0.3999, 0.0111, 0.7494], ["O", 0.315, 0.8866, 0.8987], ["Sr", 0.1706, 0.4586, 0.8213], ["O", 0.7284, 0.2882, 0.8536], ["O", 0.839, 0.1242, 0.967], ["La", 0.7876, 0.8979, 0.943], ["O", 0.845, 0.5847, 0.6938], ["O", 0.0204, 0.0271, 0.9626], ["La", 0.8196, 0.1825, 0.8239], ["O", 0.2723, 0.3773, 0.6201], ["O", 0.794, 0.7055, 0.9661], ["O", 0.4762, 0.1334, 0.5653], ["O", 0.1976, 0.8837, 0.5729], ["La", 0.3997, 0.3131, 0.6461], ["La", 0.5517, 0.03, 0.8805], ["La", 0.5466, 0.3848, 0.9273], ["O", 0.4113, 0.9894, 0.844], ["Sr", 0.0709, 0.281, 0.9452], ["O", 0.5988, 0.7694, 0.6371], ["O", 0.6716, 0.5965, 0.7377], ["O", 0.3078, 0.6042, 0.7055], ["Sr", 0.7512, 0.6553, 0.6527], ["O", 0.347, 0.2185, 0.9612], ["La", 0.1976, 0.7887, 0.8596], ["O", 0.4926, 0.0037, 0.9655], ["La", 0.8651, 0.3798, 0.8869], ["O", 0.764, 0.8117, 0.6863], ["La", 0.3099, 0.0797, 0.7137], ["O", 0.1165, 0.8652, 0.701], ["O", 0.894, 0.2149, 0.913], ["La", 0.6329, 0.4148, 0.7092], ["O", 0.943, 0.4009, 0.8038], ["Sr", 0.3734, 0.806, 0.9388], ["O", 0.4081, 0.6479, 0.9675], ["O", 0.926, 0.8505, 0.6271], ["La", 0.1531, 0.1999, 0.7707], ["La", 0.9938, 0.121, 0.8814], ["O", 0.5841, 0.2203, 0.9081], ["O", 0.3189, 0.268, 0.7354], ["La", 0.7741, 0.9411, 0.769], ["Sr", 0.0987, 0.6436, 0.7057], ["O", 0.9959, 0.992, 0.5778], ["O", 0.7774, 0.5153, 0.9126], ["O", 0.2238, 0.4307, 0.7761], ["O", 0.3186, 0.66, 0.8498], ["Sr", 0.1351, 0.9371, 0.6541], ["O", 0.3232, 0.0898, 0.6247], ["O", 0.1588, 0.818, 0.9615], ["O", 0.9136, 0.9004, 0.9095], ["O", 0.977, 0.5085, 0.5782], ["Sr", 0.518, 0.1966, 0.7834], ["Sr", 0.553, 0.5611, 0.8195], ["Sr", 0.4513, 0.6195, 0.7508], ["O", 0.4977, 0.4951, 0.6818], ["O", 0.9475, 0.0812, 0.8031], ["O", 0.6569, 0.0643, 0.7879], ["Sr", 0.9291, 0.6056, 0.9477], ["La", 0.5324, 0.7314, 0.6834], ["O", 0.5789, 0.7391, 0.79], ["Sr", 0.9789, 0.3847, 0.7602], ["O", 0.7788, 0.6145, 0.5742]]}, "definitions": "The barrier for holes is the channel's valence edge less the insulator's, and that for electrons is the insulator's conduction edge less the channel's. By our own rule, the glass's valence edge passes over one filled level for every 20 anions, which in oxides usually puts it 0.2 to 0.7 eV under the highest, and with nitrogen can put it further. Its conduction edge passes over up to as many empty levels that are spread over fewer than ten atoms.", "run_times": ["r²SCAN and HSE06 on the channel's crystal (4 atoms): 11 s on 16 vCPUs (Intel Xeon).", "melt, quench and vibrations of the glass with PET-MAD, 6 runs (99 atoms): 923 to 1,396 s each on 4 vCPUs (AMD EPYC, Intel Xeon).", "r²SCAN relaxation of the glass in the DFT code, 6 runs (99 atoms): 155 to 805 s each on 16 vCPUs (AMD EPYC, Intel Xeon).", "levels of the glass in the DFT code, once with HSE06 and twice with dielectric-dependent PBE0, 6 runs (99 atoms): 366 to 593 s each on 16 vCPUs (AMD EPYC).", "melt and quench of the insulator on the channel with PET-MAD, 10 runs (276 atoms): 1,069 to 6,337 s each on 16 vCPUs (AMD EPYC).", "r²SCAN relaxation of the stack in the DFT code, 10 runs (366 atoms): 748 to 1,651 s each on 16 vCPUs (Intel Xeon)."]}